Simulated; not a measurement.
{"formula": "Li3(NH2)2I", "space_group": "Cmc2_1", "property": "relaxed structure and formation energy", "method": {"name": "r²SCAN", "program": "dft", "known_error": "On compounds other than oxides and halides in our tests, it missed measured formation enthalpies by 0.06 eV per atom and volumes by 1.6% on average. Its competing phases and elements may have used any of our builds. Put on one zero, their energies agreed within 0.13 meV per atom in nine of ten, but about one magnetic run in fifty ended in another state."}, "notes": ["DFT took every step of the relaxation. No distortion of lower symmetry was looked for, except any that an order of spins or orbitals brings, so the crystal may be unstable against one.", "The values with spin–orbit coupling rest on a further run, with no atom moved. All the others leave it out.", "The hull is built from a list of measured and predicted phases of these elements, in the same method. Most of those were relaxed by a learned potential and then loosely by DFT, which in a few left the potential's cell as it was.", "The formation energy leaves out zero-point energy, which matters with so much hydrogen, and in our tests those of compounds rich in N–H bonds lay 0.06 to 0.19 eV per atom below their measured enthalpies.", "A label such as Li1 counts that element's sites, in the structure's order.", "The formation energy is relative to bcc Li, N₂ molecules, H₂ molecules and solid I₂.", "Our list of phases has no other structure of this formula, so none was compared.", "The relaxed crystal is itself among the listed phases, one from the Materials Project.", "The gap in r²SCAN is typically 20 to 30% too narrow, by our tests."], "caution": "Some of these results are doubtful; see the notes after them.", "values": {"formation_energy_eV_per_atom": -0.7, "energy_above_hull_meV_per_atom": 29, "cohesive_energy_eV_per_atom": 3.19, "band_gap_eV": 4.27, "gap_is_direct": true, "least_direct_gap_eV": 4.27, "density_g_per_cm3": 2.37, "volume_Å3_per_atom": 12.58, "magnetic_order": "none", "formation_energy_with_spin_orbit_eV_per_atom": -0.697, "band_gap_with_spin_orbit_eV": 4.2, "least_direct_gap_with_spin_orbit_eV": 4.2, "dimensions_of_bonding": 3, "is_polar": true, "nearest_neighbours_Å": {"N–H": 1.02, "Li–N": 2.0, "Li–I": 2.71}, "neighbours": {"Li1": "3 N (2 at 2.04 and 1 at 2.10 Å), 7 Li (1 at 2.33 and 6 at 2.87 to 3.26 Å) and 1 I at 3.22 Å [LiN₃I tetrahedron, angles 100 to 120°; 1 more N at 2.97 Å]", "Li2": "3 N (2 at 2.10 and 1 at 2.28 Å), 3 Li (1 at 2.33 and 2 at 2.61 Å) and 1 I at 2.82 Å [LiN₃I, with angles of 96, 99, 103 and 126°]", "Li3": "3 N (1 at 2.00 and 2 at 2.07 Å), 3 Li (1 at 2.19, 1 at 2.27 and 1 at 2.61 Å) and 1 I at 2.82 Å [LiN₃I, with angles of 97 to 126°]", "Li4": "2 N at 2.08 and 2.16 Å, 2 Li at 2.19 and 2.87 Å and 2 I at 2.71 and 3.05 Å [LiN₂I₂, with angles of 94 to 132°]", "N1, N2 and N3": "2 H at 1.02 Å (99 to 102° apart) and 4 Li at 2.00 to 2.28 Å", "H1": "1 N at 1.02 Å, facing 1 N at 2.81 Å (N–H···N 127°, beyond van der Waals contact)", "H2": "1 N at 1.02 Å, facing 1 I at 2.88 Å (N–H···I 138°)", "H3": "1 N at 1.02 Å, facing 1 I at 3.11 Å (N–H···I 167°)", "H4 and H5": "1 N at 1.02 Å, facing 1 I at 3.25 to 3.27 Å (N–H···I 165 to 173°, beyond van der Waals contact)", "I1": "3 Li (2 at 2.71 and 1 at 3.22 Å, the nearest two 75° apart)", "I2": "5 Li (3 at 2.82 and 2 at 3.05 Å)"}, "lowest_mixture_of_other_formulas": [{"formula": "LiNH2", "space_group": "I-4", "share_of_atoms": 0.8, "formation_energy_eV_per_atom": -0.563, "structure_is_from": "the Materials Project"}, {"formula": "LiI", "space_group": "P6_3mc", "share_of_atoms": 0.2, "formation_energy_eV_per_atom": -1.39, "structure_is_from": "the Materials Project"}], "energy_above_that_mixture_meV_per_atom": 29}, "structure": {"cell": {"a": 7.175, "b": 12.222, "c": 11.476}, "sites": [["Li", "4a", 0, 0.0595, 0], ["Li", "4a", 0, 0.1403, 0.1838], ["Li", "8b", 0.1581, 0.0458, 0.7345], ["Li", "8b", 0.2294, 0.3988, 0.0674], ["N", "4a", 0, 0.0365, 0.3487], ["N", "4a", 0, 0.1497, 0.6316], ["N", "8b", 0.2302, 0.0641, 0.1045], ["H", "4a", 0, 0.1732, 0.546], ["H", "4a", 0, 0.2237, 0.6724], ["H", "8b", 0.1105, 0.0865, 0.3669], ["H", "8b", 0.1836, 0.4021, 0.6655], ["H", "8b", 0.2034, 0.4088, 0.5311], ["I", "4a", 0, 0.3084, 0.907], ["I", "4a", 0, 0.35, 0.2855]], "relaxed_in": "r²SCAN", "before_relaxation": {"source": "a calculated one from the Materials Project", "space_group": "Cmc2_1", "cell": {"a": 7.329, "b": 12.439, "c": 11.864}, "sites": [["Li", "4a", 0, 0.0974, 0], ["Li", "4a", 0, 0.116, 0.2017], ["Li", "8b", 0.1581, 0.0566, 0.7431], ["Li", "8b", 0.2198, 0.3827, 0.0862], ["N", "4a", 0, 0.0143, 0.3601], ["N", "4a", 0, 0.1536, 0.6381], ["N", "8b", 0.2231, 0.0534, 0.1127], ["H", "4a", 0, 0.1455, 0.5514], ["H", "4a", 0, 0.2349, 0.6504], ["H", "8b", 0.1093, 0.0594, 0.3873], ["H", "8b", 0.1736, 0.3989, 0.6431], ["H", "8b", 0.2357, 0.4533, 0.5297], ["I", "4a", 0, 0.3224, 0.9125], ["I", "4a", 0, 0.3327, 0.2829]]}}, "notes_on_the_results": {"notes": ["The crystal's relaxation moved far from the starting structure.", "Through its 2 to 3 N and 1 to 2 I, each Li shares a face with 0 to 1 Li, edges with 1 to 3 Li, and corners with 6 to 9 Li (Li–N/I–Li 81 to 180°).", "Started from a learned potential's guess instead, DFT ends with 26 of the 40 atoms over 0.15 Å from the places that are given, by up to 0.69 Å for Li, in a cell that is strained by up to 3%. That is 65 meV lower for all 40 atoms together, though on another k-mesh.", "The competing phase LiI in space group P6_3mc has its ions in tetrahedra, and isn't the usual form, which is rock salt.", "No moments survive from a start with parallel spins.", "The band gap is direct, at Γ."]}, "run_times": {"relaxation_and_ground_state": ["The learned potential PET-MAD, first guess at the structure, which DFT may not use (40 atoms): 26 s on 4 vCPUs (AMD EPYC).", "r²SCAN single point, 3 runs (40 atoms): from 38 s (18 k-points) to 69 s (16 k-points, spin-polarised) on 4 vCPUs (Intel Xeon), summing to 2.7 min.", "r²SCAN single point, 2 runs (40 atoms): 17 s (90 k-points) and 55 s (96 k-points) on 16 vCPUs (Intel Xeon).", "r²SCAN relaxation, 3 runs (40 atoms, 16 k-points): from 8 s (2 steps) to 23 s (8 steps) on 16 vCPUs (Intel Xeon), summing to 51 s.", "r²SCAN single point with band energies (40 atoms, 16 k-points, bands at 42 k-points): 18 s on 16 vCPUs (Intel Xeon).", "r²SCAN single point with band energies (40 atoms, 16 k-points, bands at 4 k-points): 47 s on 4 vCPUs (Intel Xeon).", "r²SCAN+SOC single point with band energies (40 atoms, 18 k-points, bands at 9 k-points): 33 s on 16 vCPUs (Intel Xeon).", "Together these used 62 vCPU-minutes."]}}